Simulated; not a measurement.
{"formula": "Sc2Fe3Ga4", "space_group": "Fmmm", "property": "electric field gradients and quadrupole couplings", "method": {"name": "r²SCAN", "program": "dft", "known_error": "In our tests on 74 crystals, none a known magnet or with a U, 83 quadrupole couplings lay typically 10% from the measured ones, but small ones can be far off, and in four salts with nearly degenerate d orbitals Fe's Mössbauer splittings were mostly 1.6 to 3 times too large."}, "notes": ["The gradients are for atoms at rest. Vzz is the tensor's principal value of largest size. A coupling is the size of eQVzz/h, for the isotope's tabulated quadrupole moment Q (Stone, IAEA, INDC(NDS)-0833, 2021). A site's number counts its element's sites in the structure's order.", "The gradients are those of the magnetic state, whose order, uneven filling of the orbitals or slight distortion can give a site a gradient or an asymmetry that the structure's symmetry forbids. Where it makes a site's atoms differ, the largest is given. An NQR line leaves out the hyperfine field of that order, which would split it.", "The remaining notes are on the crystal's structure and ground state.", "r²SCAN puts the magnetic metals Cr, Fe and Co too low in energy beside many of their compounds, so one that has been made can seem unstable, most of all where that element is among its competing phases.", "r²SCAN can give a metal moments that are too large, or that the real one lacks, and can choose the wrong order."], "caution": "Some of these results are doubtful; see the notes after them.", "values": {"sites": {"Sc": {"Vzz_1e21_V_per_m2": -1.62, "asymmetry": 0.21, "isotope": "45Sc", "quadrupole_coupling_size_MHz": 8.62, "highest_NQR_line_MHz": 1.84}, "Fe1": {"Vzz_1e21_V_per_m2": 7.52, "asymmetry": 0.67}, "Fe2": {"Vzz_1e21_V_per_m2": -3.69, "asymmetry": 0.68}, "Ga": {"Vzz_1e21_V_per_m2": -7.57, "asymmetry": 0.6, "Vzz_axis": "along c", "isotope": "69Ga", "quadrupole_coupling_size_MHz": 31.3, "highest_NQR_line_MHz": 16.6}}}, "structure": {"cell": {"a": 5.084, "b": 8.693, "c": 12.535}, "sites": [["Sc", "8i", 0, 0, 0.3773], ["Fe", "4a", 0, 0, 0], ["Fe", "8e", 0.25, 0.25, 0], ["Ga", "16m", 0, 0.1684, 0.1657]], "relaxed_in": "r²SCAN", "starting_structure": "a calculated one from the Alexandria database"}, "ground_state": {"method": "r²SCAN", "program": "dft", "energy_above_hull_meV_per_atom": 61, "magnetic_order": "ferromagnetic"}, "notes_on_the_results": {"notes": ["By Löwdin's projections, Ga's p orbital along the axis of Vzz holds 0.91 electrons, and the two across it 0.77 each on average. These counts move charge from anions to cations, so they compare only between sites with like neighbours, and to about 0.03 electron. In our tests an imbalance of under 0.2 electron followed the gradient poorly.", "At Sc, Fe1 and Fe2, a coarser mesh of k-points may change the gradient by up to a quarter, or by 0.04 × 10²¹ V/m² where it is small."]}, "run_times": {"this_property": ["r²SCAN single point with electric field gradients, 2 runs (9 atoms, spin-polarised): 63 s (1,536 k-points) and 90 s (3,072 k-points) on 16 vCPUs (AMD EPYC).", "r²SCAN single point (9 atoms, 672 k-points, spin-polarised): 30 s on 16 vCPUs (AMD EPYC).", "Together these used 49 vCPU-minutes."]}}